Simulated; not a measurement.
{"formula": "Hf4CoGa", "space_group": "P4/mcc", "property": "magnetocrystalline anisotropy and orbital moments", "method": {"name": "r²SCAN with spin–orbit coupling, in the projected form, by second variation, summed by tetrahedra", "program": "dft", "known_error": "On 20 ferromagnetic metals in our tests, given their measured structures and orders, it had the measured easy direction for 16 and the anisotropy constant within a factor of two for 10, but another order can reverse its sign. r²SCAN has no unique form for spins that can tilt. On 60 random magnets with small cells, in the DFT code but with smearing, older PAW data and coarser k-meshes, the spin–orbit part in its multicollinear form, which we trust less, differed from the projected form's by a median of 21%, and had the other sign for 6. In the projected form, second variation came within 10% of self-consistent runs for 56 of the 58 of those that had both."}, "notes": ["In the calculated order, spins are opposed in half of the Co–Co pairs at 2.70 Å. The real crystal's pattern can be another.", "With so heavy an element, second variation can be a third off a self-consistent result.", "The anisotropy is for 0 K, and includes the dipolar energy. We haven't tested the orbital moments against measurements.", "The remaining notes are on the crystal's structure and ground state.", "r²SCAN puts the magnetic metals Cr, Fe and Co too low in energy beside many of their compounds, so one that has been made can seem unstable, most of all where that element is among its competing phases."], "caution": "The crystal's structure or ground state is in some doubt; see the notes after the results.", "values": {"anisotropy_constant_MJ_per_m3": -0.043, "anisotropy_energy_meV_per_magnetic_atom": -0.031, "easy_plane_at_right_angles_to": "c", "direction_is_clear_of_the_k_point_error": true, "orbital_moments_μB": {"spins along c": {"Co": 0.015}, "spins along a": {"Co": 0.015}}}, "structure": {"cell": {"a": 6.469, "c": 5.392}, "sites": [["Hf", "8m", 0.1504, 0.3221, 0], ["Co", "2a", 0, 0, 0.25], ["Ga", "2c", 0.5, 0.5, 0.25]], "relaxed_in": "r²SCAN", "starting_structure": "a calculated one from the Alexandria database"}, "ground_state": {"method": "r²SCAN", "program": "dft", "energy_above_hull_meV_per_atom": 51, "magnetic_order": "antiferromagnetic", "kind_of_order_is_decided_in_this_method": false}, "notes_on_the_results": {"notes": ["Spin–orbit coupling is added to the collinear state by second variation. In r²SCAN the spin moments within atomic spheres are Co ±0.23 μB.", "The spins lie in the plane at right angles to c. Along c they cost 0.0306 meV per magnetic atom more, so K = −0.043 MJ/m³, to within about 0.005 from the k-points and how they are summed.", "In meV per magnetic atom, the energy along a less that along c is made of −0.0325 from spin–orbit coupling in second variation with smearing, +0.0019 from removing the smearing and +0.0000 from the dipolar fields between the atoms (without a sample's shape). Half the change in each element's spin–orbit energy is Hf −0.0231, Co −0.0093, Ga +0.0006. That splits what two elements cause together equally between them, and would add up to the first part if second order were exact.", "Orbital moments are means over a site's atoms, projected on orthogonalised (Löwdin) atomic orbitals, in second variation, and positive where parallel to the atom's spin.", "The dipolar part is summed over the spin density of the run without spin–orbit coupling. It leaves out each atom's field on itself, taking an atom to be all the points that lie nearest to it. With touching spheres as the atoms, it would be +0.0001 meV per magnetic atom, in place of +0.0000.", "In its projected form, r²SCAN sees the spin density only along the direction that is being tested, so a tilt of the spins away from that direction has no exchange field.", "The finest k-mesh has 1,000 points. The directions' energies are summed on it by tetrahedra, which have no smearing but converge more slowly with the k-mesh. The density, the spin and orbital moments and the elements' shares have a Gaussian smearing of 0.1 eV. The PAW data and the cutoff, of 561 eV, are the defaults of the DFT code.", "The remaining notes are on the crystal's structure and ground state.", "The magnetic order is undecided, since the lowest states are too close to rank with confidence. DFT often gives a metal weak moments that the real one lacks, so this one's may not be real."]}, "run_times": {"this_property": ["r²SCAN single point (24 atoms, 5×5×5 k-mesh, spin-polarised): 54 s on 16 vCPUs (Intel Xeon).", "NumPy and SciPy, dipolar sum over the spin density: 11 s on 16 vCPUs (Intel Xeon).", "r²SCAN single point with force-theorem magnetic anisotropy, continued from the converged state (24 atoms, 5×5×5 k-mesh, 10×10×10 k-mesh for the non-self-consistent bands, spin-polarised): 8.7 min on 16 vCPUs (Intel Xeon).", "Together these used 2.6 vCPU-hours."]}}